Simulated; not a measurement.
{"subject": "Segregation of O as an interstitial to the Σ3 (111)[1-10] symmetric tilt boundary of RuAl (CsCl type)", "series": ["Guests as interstitials at the Σ3 (111)[1-10] symmetric tilt boundary of RuAl (CsCl type), in which the guest changes", "O as an interstitial at the grain boundaries of RuAl (CsCl type), in which the boundary changes"], "method": "Plane-wave PAW r²SCAN, at a cutoff of 540 eV, with no spin–orbit coupling, zero-point energy or entropy. The periodic cell has 112 sites and one guest for every 0.62 nm² of the boundary, 8.4 Å from its images. Its size is fixed, and its second boundary, whose atoms are held, is 12.5 Å away. The learned potential PET-MAD proposed forms at the boundary from 49 starts. r²SCAN relaxed 5 of those forms, mostly the likeliest to be lowest. The perfect crystal, in a cell of 128 sites, was searched likewise. The potential also started the guest on the host's sites, with that atom pushed into a hole or onto the face, and in further holes. Forms that DFT found lower from those are included. Throughout, the perfect crystal included, the guest is an added atom. It may prefer another sort of site, which isn't compared here. A guest beside a vacancy wasn't tried, and a large one may lie lower there. Relaxations ran to 0.015 eV/Å, looser than the program's default, on 6 k-points with a Gaussian smearing of 0.25 eV. Each energy is a single point on 39 k-points, at a smearing of 0.15 eV, with a search for lower electronic states, extrapolated to no smearing. In those the program solves a few k-points and interpolates to the rest, which isn't its default, and the search's trials take a coarser mesh. The other cells' meshes are about as dense. The other methods are such single points on r²SCAN's lowest structures, scaled to their own volume of RuAl: PBEsol (510 eV, lengths × 0.9975) and RPBE (510 eV, lengths × 1.0131). Neighbours are an element's atoms up to 1.25 times as far as its nearest. A segregation energy is a form's energy less that of the guest's lowest form in the perfect crystal, so a negative one means that the boundary binds it. Whether the guest would dissolve or precipitate isn't tested.", "known_errors": "In our tests on 6 cases in conducting compounds, twice the area moved the lowest segregation energy by 0.03 eV on average (3% of the mean size, and at most 0.05 eV), and the change in the work of separation by 0.02 eV on average (2% of the mean size, and at most 0.03 eV). Harder searches on other potentials found a form over 0.05 eV lower, in the bulk or at the boundary, in 1 of 20 random cases, and on the faces in 1 of 20. The wider cells were of NiAl, RuAl and TiN, the searches were in those, ZrN and TaN, and neither had a silicide or an antisite. An added guest in a conducting compound has many forms. ", "lab_check": "Too few measurements could be compared to pass or fail our segregation energies in conducting compounds. Against the only one, a loosely measured free energy in NiAl, r²SCAN bound the guest too strongly, by 438% of the measured size.", "clean_boundary": {"method": "r²SCAN", "crystal": "CsCl type", "sigma": 3, "disorientation_deg": 60.0, "energy_J_m2": 1.557, "excess_volume_A": 0.43, "work_of_separation_J_m2": 4.41, "roomiest_hole_radius_A": 2.08, "roomiest_hole_radius_in_the_bulk_A": 1.67, "repeat_in_coincidence_cells": 1, "found_by": "A search of 1,140 trials on interatomic potentials, ranked by the learned PET-MAD, varied the grains' slide, the boundary's number of atoms and its repeat, at the crystal's composition. r²SCAN relaxed the lowest candidates, and this is the lowest of those that ended soundly, or the simplest that ties with it."}, "in_the_perfect_crystal": [{"form": "interstitial", "r²SCAN": {"nearest_site_of_the_clean_cell_A": 1.49, "guest_to_neighbours_A": {"Al": [1.81, 1.81], "Ru": [2.15, 2.15, 2.15, 2.15]}, "guest_Voronoi_volume_A3": 8.4, "largest_move_of_the_host_A": 0.32, "guest_Bader_charge_e": -1.45, "guest_Hirshfeld_moment_muB": 0.0}, "PBEsol": {"guest_Hirshfeld_moment_muB": 0.0}, "RPBE": {"guest_Hirshfeld_moment_muB": 0.0}}], "at_the_boundary": [{"form": "interstitial, on the plane", "such_places_per_nm2": 19.46, "r²SCAN": {"nearest_site_of_the_clean_cell_A": 1.85, "guest_to_neighbours_A": {"Al": [1.88, 1.99, 1.99], "Ru": [2.32, 2.32, 2.78, 2.78]}, "guest_Voronoi_volume_A3": 10.2, "largest_move_of_the_host_A": 0.09, "guest_Bader_charge_e": -1.57, "guest_Hirshfeld_moment_muB": 0.0, "segregation_energy_eV": -0.62}, "PBEsol": {"guest_Hirshfeld_moment_muB": 0.0}, "RPBE": {"guest_Hirshfeld_moment_muB": 0.0}}, {"form": "interstitial, 1.0 Å from the plane", "such_places_per_nm2": 38.93, "r²SCAN": {"nearest_site_of_the_clean_cell_A": 1.55, "guest_to_neighbours_A": {"Al": [1.79, 1.81], "Ru": [2.16, 2.17, 2.18]}, "guest_Voronoi_volume_A3": 10.3, "largest_move_of_the_host_A": 0.24, "guest_Bader_charge_e": -1.49, "guest_Hirshfeld_moment_muB": 0.0, "segregation_energy_eV": -0.26}}, {"form": "interstitial, 2.9 Å from the plane", "such_places_per_nm2": 38.93, "r²SCAN": {"nearest_site_of_the_clean_cell_A": 1.46, "guest_to_neighbours_A": {"Al": [1.81, 1.83], "Ru": [2.08, 2.19, 2.19, 2.22]}, "guest_Voronoi_volume_A3": 8.6, "largest_move_of_the_host_A": 0.43, "guest_Bader_charge_e": -1.47, "guest_Hirshfeld_moment_muB": 0.0, "segregation_energy_eV": 0.31}}], "lowest_form": {"segregation_energy_eV": {"r²SCAN": -0.62, "PBEsol": -0.88, "RPBE": -0.84}, "agreement": "The methods agree on the sign. In r²SCAN, PBEsol and RPBE the boundary binds the guest. They span 0.26 eV, or 30% of the largest."}, "cohesion": {"method": "The cell is parted at a weak cut, though not the weakest, by 13 Å of vacuum, with a dipole correction, and relaxed. The change in the work of separation is the guest's energy on the faces less that in its lowest form at the boundary (Rice and Wang's measure), so a positive one strengthens it and a negative one embrittles it. This is ideal brittle parting, with no plasticity, and it matters only as far as the guest gathers there. r²SCAN relaxed 7 of the potential's forms on the faces.", "lab_check": "Too few measurements could be compared to pass or fail our changes to cohesion in conducting compounds. r²SCAN had the right sign for 0 of 2 guests that mechanical tests find to strengthen NiAl's boundaries, or for 2 of 2 with the guest left where the cut finds it. No other compound was checked.", "doubts": ["Some of these results are doubtful; see the notes after them."], "with_the_guest_in_its_lowest_form_on_or_just_under_either_face": {"form": "added, 0.2 Å beyond the outermost plane of a face", "r²SCAN": {"guest_to_neighbours_A": {"Al": [1.76, 1.83], "Ru": [2.22]}, "largest_move_of_the_host_A": 0.31, "guest_Bader_charge_e": -1.59, "guest_Hirshfeld_moment_muB": 0.02, "change_in_work_function_eV": 0.08, "segregation_energy_eV": -2.57}, "PBEsol": {"guest_Hirshfeld_moment_muB": 0.0}, "RPBE": {"guest_Hirshfeld_moment_muB": 0.01}, "change_in_work_of_separation_eV_per_guest": {"r²SCAN": -1.95, "PBEsol": -1.77, "RPBE": -1.92}, "at_this_coverage": {"r²SCAN": {"J_m2": -0.51, "percent_of_the_clean_work": -11.5}}, "agreement": "The methods agree on the sign. In r²SCAN, PBEsol and RPBE it lowers the work of this parting, which may not be the easiest. They span 0.18 eV, or 9% of the largest."}, "with_the_guest_left_where_that_cut_finds_it": {"form": "added, 0.8 Å beyond the outermost plane of a face that ends in Ru", "r²SCAN": {"guest_to_neighbours_A": {"Al": [1.82], "Ru": [2.07, 2.07]}, "largest_move_of_the_host_A": 0.33, "guest_Bader_charge_e": -1.22, "guest_Hirshfeld_moment_muB": 0.08, "change_in_work_function_eV": 0.17, "segregation_energy_eV": -1.9}, "PBEsol": {"guest_Hirshfeld_moment_muB": 0.02}, "RPBE": {"guest_Hirshfeld_moment_muB": 0.05}, "change_in_work_of_separation_eV_per_guest": {"r²SCAN": -1.28, "PBEsol": -1.43, "RPBE": -1.43}, "at_this_coverage": {"r²SCAN": {"J_m2": -0.33, "percent_of_the_clean_work": -7.5}}, "agreement": "The methods agree on the sign. In r²SCAN, PBEsol and RPBE it lowers the work of this parting, which isn't the easiest. They span 0.15 eV, or 10% of the largest."}, "notes_on_the_results": {"doubts": ["Relaxed again without the guest, the host of the lowest form on the faces ends in another form, 0.12 eV below the clean parted cell in r²SCAN. The guest's energies there count from that host. If it takes that form only once the guest has gone, they're too high by as much.", "In r²SCAN and RPBE, on the faces, the cell without the guest is magnetic, which may be an artefact.", "In r²SCAN, PBEsol and RPBE, on the faces, the cell without the guest is magnetic, and the guest can change its moments.", "So its faces are metastable, and the value of a guest that disturbs them is unsure by up to about 0.8 eV."]}}, "structure": {"about": "The lowest form at the boundary, relaxed in r²SCAN, in Å, from the guest outwards. The boundary is normal to z.", "cell": [[8.437, 0.0, 0.0], [4.219, 7.307, 0.0], [0.0, 0.0, 24.968]], "atoms": "O 0.00 0.00 0.00; Al -1.76 0.66 0.00; Al 0.39 -0.54 -1.88; Al 0.38 -0.54 1.88; Ru 0.41 1.95 1.20; Ru 0.41 1.95 -1.19; Al 2.59 0.72 0.00; Ru -1.76 -1.81 -1.17; Ru -1.76 -1.81 1.17; Al 0.41 -3.05 0.00; Ru -1.71 0.68 -2.68; Ru -1.71 0.68 2.68; Ru 2.53 -1.77 1.16; Ru 2.54 -1.77 -1.16; Ru 2.49 0.66 2.63; Ru 2.49 0.66 -2.63; Ru 0.39 -2.95 -2.62; Ru 0.39 -2.95 2.62; Al -1.72 3.11 -1.98; Al -1.72 3.11 1.98; Al 0.39 1.90 -3.75; Al 0.39 1.90 3.75; Al -3.82 -0.53 -1.97; Al -3.82 -0.53 1.98; Al 2.52 3.09 1.98; Al 2.52 3.09 -1.97; Al -1.71 -1.75 -3.76; Al -1.71 -1.75 3.76; Ru 0.40 -0.54 -4.49; Ru 0.40 -0.54 4.49; Al 2.51 -1.75 -3.76; Al 2.51 -1.75 3.76; Al -3.82 -3.04 0.00; Ru 4.63 1.89 1.17; Ru 4.64 1.89 -1.17; Ru -3.82 -2.98 -2.63; Ru -3.82 -2.98 2.63; Al -1.71 0.68 -5.37; Al -1.71 0.68 5.38; Ru -1.72 3.12 -4.50; Ru -1.72 3.12 4.51; Ru -3.83 -0.53 -4.51; Ru -3.83 -0.53 4.51; Al 2.50 0.68 -5.37; Al 2.50 0.68 5.37; Ru 2.51 3.12 -4.50; Ru 2.50 3.12 4.50; Al 0.39 -2.97 -5.36; Al 0.39 -2.97 5.36; Al 4.61 1.91 -3.75; Al 4.60 1.91 3.75; Ru 0.40 1.90 -6.24; Ru 0.40 1.90 6.25; Ru -1.72 -1.75 -6.25; Ru -1.72 -1.75 6.25; Ru 2.50 -1.75 -6.25; Ru 2.50 -1.75 6.25; Al 0.39 -0.53 -7.12; Al 0.39 -0.53 7.12; Al -3.83 -2.97 -5.36; Al -3.83 -2.97 5.36; Al -1.72 3.12 -7.13; Al -1.72 3.12 7.13; Ru 4.61 1.90 -6.25; Ru 4.61 1.90 6.25; Al -3.82 -0.53 -7.13; Al -3.83 -0.53 7.13; Al 2.51 3.12 -7.13; Al 2.50 3.12 7.13; Ru -1.71 0.68 -8.00; Ru -1.71 0.68 8.00; Ru 2.50 0.68 -8.00; Ru 2.50 0.68 8.00; Ru 0.39 -2.97 -7.99; Ru 0.39 -2.97 8.00; Al 0.39 1.90 -8.73; Al 0.39 1.90 8.74; Al -1.71 -1.75 -8.74; Al -1.71 -1.75 8.74; Al 2.50 -1.75 -8.74; Al 2.50 -1.75 8.74; Ru -3.82 -2.97 -7.99; Ru -3.83 -2.97 8.00; Ru 0.39 -0.54 -9.87; Ru 0.39 -0.54 9.87; Al 4.61 1.90 -8.73; Al 4.61 1.90 8.74; Ru -1.72 3.12 -9.87; Ru -1.72 3.12 9.87; Ru -3.82 -0.54 -9.87; Ru -3.82 -0.54 9.87; Ru 2.50 3.12 -9.87; Ru 2.50 3.12 9.87; Al -1.72 0.68 -10.53; Al -1.72 0.68 10.53; Al 2.50 0.68 -10.53; Al 2.50 0.68 10.53; Al 0.39 -2.97 -10.53; Al 0.39 -2.97 10.53; Ru 0.39 1.90 -11.32; Ru 0.39 1.90 11.32; Al -3.82 -2.97 -10.53; Ru -1.72 -1.75 -11.32; Al -3.82 -2.97 10.53; Ru -1.72 -1.75 11.32; Ru 2.50 -1.75 -11.32; Ru 2.50 -1.75 11.32; Ru 4.61 1.90 -11.32; Ru 4.61 1.90 11.32; Al 0.39 -0.54 -12.48; Al -1.72 3.12 -12.48; Al -3.82 -0.54 -12.48; Al 2.50 3.12 -12.48"}, "run_times": ["relaxations with the learned potential PET-MAD, which propose the guest's sites, 4 runs (112 to 128 atoms): 59 to 240 s each on 16 vCPUs (AMD EPYC, Intel Xeon).", "r²SCAN relaxation, 9 runs (112 to 129 atoms): 155 to 381 s each on 8 vCPUs (AMD EPYC, Intel Xeon).", "r²SCAN single point, with a search for lower electronic states, in the DFT code, 3 runs (112 to 128 atoms): 33 to 97 s each on one H100.", "r²SCAN single point, with a search for lower electronic states, in the DFT code, 4 runs (112 to 129 atoms): 36 to 120 s each on one H200.", "PBEsol stresses of the perfect crystal, for its lattice, in the DFT code (2 atoms): 5 s on 16 vCPUs (AMD EPYC).", "PBEsol single point, with a search for lower electronic states, in the DFT code, 6 runs (112 to 129 atoms): 18 to 50 s each on one H200.", "RPBE stresses of the perfect crystal, for its lattice, in the DFT code (2 atoms): 5 s on 16 vCPUs (AMD EPYC).", "RPBE single point, with a search for lower electronic states, in the DFT code, 6 runs (112 to 129 atoms): 20 to 78 s each on one H200.", "r²SCAN single point, with a search for lower electronic states, in the DFT code, 3 runs (113 atoms): 462 to 519 s each on 16 vCPUs (AMD EPYC).", "r²SCAN relaxation, 4 runs (112 to 113 atoms): 608 to 2,120 s each on 16 vCPUs (AMD EPYC).", "r²SCAN relaxation, 3 runs (113 atoms): 20 to 26 s each on one H200.", "r²SCAN relaxation, 2 runs (112 to 113 atoms): 25 to 28 s each on one H100.", "r²SCAN single point, with a search for lower electronic states, in the DFT code, in which at least one calculation stopped for want of memory (112 atoms): 1,392 s on 16 vCPUs (AMD EPYC).", "PBEsol single point, with a search for lower electronic states, in the DFT code, 2 runs (112 to 113 atoms): 33 to 42 s each on one H100.", "RPBE single point, with a search for lower electronic states, in the DFT code, 2 runs (112 to 113 atoms): 45 to 60 s each on one H100."]}